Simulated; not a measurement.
{"formula": "Y2PdCu", "space_group": "P4/mmm", "property": "Bader charges", "method": {"name": "r²SCAN, with Bader's analysis of the density", "program": "our DFT code", "known_error": "In our tests on over 100 crystals, our DFT code's and VASP's mean charges of an element differed by 0.01 e in the median, and by about 0.3 e at most, in perchlorates, where our DFT code's match a calculation with all the electrons."}, "notes": ["A Bader charge is not an oxidation state: in a salt it's usually smaller, and in an alloy it also counts how the atoms share the space.", "Our own script averages the atoms' charges, and gives any maximum of the density on a bond between two like atoms of a non-metal or metalloid to those atoms.", "Electrons between the atoms, as in an electride, count as an atom's unless the density has a maximum there."], "caution": "The crystal's structure or ground state is in some doubt; see the notes after the results.", "structure": {"cell": {"a": 3.49, "c": 6.93}, "sites": [["Y", "2g", 0, 0, 0.2521], ["Pd", "1c", 0.5, 0.5, 0], ["Cu", "1d", 0.5, 0.5, 0.5]], "relaxed_in": "r²SCAN", "starting_structure": "a calculated one from the Alexandria database"}, "values": {"mean_charges_e": {"Y": 1.58, "Pd": -1.7, "Cu": -1.46}, "mean_basin_volumes_Å3": {"Y": 16.1, "Pd": 27.6, "Cu": 24.6}}, "ground_state": {"method": "r²SCAN", "program": "our DFT code", "energy_above_hull_meV_per_atom": 41, "magnetic_order": "none"}, "notes_on_the_results": {"notes": ["The remaining notes are on the crystal's structure and ground state.", "The crystal lies 41 meV per atom above another structure of this formula, one from OQMD in space group P2_1/m."]}, "run_times": {"this_property": ["Our DFT code, r²SCAN single point with Bader charges (4 atoms, 2,560 k-points): 39 s on 4 vCPUs (Intel Xeon)."]}}